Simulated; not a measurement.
{"formula": "Cu5O2(PO4)2", "space_group": "P-1", "property": "infrared spectrum", "method": {"name": "r²SCAN, from the harmonic vibrations at Γ and the Born charges, with those charges from Berry phases, and with the electronic permittivity in HSE06", "program": "dft", "known_error": "In our tests of r²SCAN on 200 measured infrared and Raman lines of 41 crystals, half of the frequencies were within 1.6% and nine in ten within 7%, soft ones worst, but no intensity was compared with a measurement; none of those tests was on a magnet."}, "notes": ["In our tests HSE06's electronic permittivity was 5% below the measured one in MnO, and 7 to 25% below PBEsol+U's in four oxides.", "By symmetry, the optical modes are 24Ag, seen in Raman spectra alone; and 24Au, seen in infrared spectra alone.", "Only a few kinds of bond are examined in naming a mode's motion, so it may also stretch others.", "The lines are at their harmonic, transverse frequencies. Stability away from Γ wasn't calculated. Intensities are areas, averaged over directions and for a mole of the formula as it's written. A relative one has the largest as 100, and is null where symmetry forbids the line. Only the main shares of the kinetic energy are given.", "The remaining notes are on the crystal's structure and ground state.", "r²SCAN can choose the wrong magnetic order, or give one to a crystal that really has none."], "caution": "The crystal's structure or ground state is in some doubt; see the notes after the results.", "values": {"infrared_active_lines": 24, "strongest_line_cm-1": 1124, "its_intensity_km_per_mol": 2149, "total_intensity_km_per_mol": 10046, "highest_polar_longitudinal_frequency_cm-1": 1197, "lines": [{"frequency_cm-1": 68, "symmetry": "Ag", "relative_intensity": null, "raman_active": true, "kinetic_energy": "Cu 91%"}, {"frequency_cm-1": 84, "symmetry": "Au", "relative_intensity": 1, "raman_active": false, "kinetic_energy": "Cu 90%"}, {"frequency_cm-1": 95, "symmetry": "Ag", "relative_intensity": null, "raman_active": true, "kinetic_energy": "Cu 97%"}, {"frequency_cm-1": 115, "symmetry": "Au", "relative_intensity": 5, "raman_active": false, "kinetic_energy": "Cu 79%, O 17%"}, {"frequency_cm-1": 117, "symmetry": "Ag", "relative_intensity": null, "raman_active": true, "kinetic_energy": "O 75%, Cu 16%"}, {"frequency_cm-1": 134, "symmetry": "Ag", "relative_intensity": null, "raman_active": true, "kinetic_energy": "O 57%, P 24%, Cu 20%", "motion": "shifts PO₄ groups"}, {"frequency_cm-1": 143, "symmetry": "Au", "relative_intensity": 6, "raman_active": false, "kinetic_energy": "Cu 55%, O 35%"}, {"frequency_cm-1": 159, "symmetry": "Au", "relative_intensity": 2, "raman_active": false, "kinetic_energy": "Cu 68%, O 27%"}, {"frequency_cm-1": 163, "symmetry": "Ag", "relative_intensity": null, "raman_active": true, "kinetic_energy": "O 51%, Cu 45%"}, {"frequency_cm-1": 183, "symmetry": "Au", "relative_intensity": 1, "raman_active": false, "kinetic_energy": "Cu 74%, O 26%"}, {"frequency_cm-1": 194, "symmetry": "Ag", "relative_intensity": null, "raman_active": true, "kinetic_energy": "Cu 47%, O 42%"}, {"frequency_cm-1": 195, "symmetry": "Au", "relative_intensity": 1, "raman_active": false, "kinetic_energy": "Cu 67%, O 31%"}, {"frequency_cm-1": 208, "symmetry": "Ag", "relative_intensity": null, "raman_active": true, "kinetic_energy": "Cu 65%, O 29%"}, {"frequency_cm-1": 216, "symmetry": "Au", "relative_intensity": 3, "raman_active": false, "kinetic_energy": "O 82%", "motion": "turns PO₄ groups"}, {"frequency_cm-1": 229, "symmetry": "Ag", "relative_intensity": null, "raman_active": true, "kinetic_energy": "Cu 53%, O 40%"}, {"frequency_cm-1": 245, "symmetry": "Ag", "relative_intensity": null, "raman_active": true, "kinetic_energy": "O 63%, Cu 22%, P 15%"}, {"frequency_cm-1": 254, "symmetry": "Au", "relative_intensity": 12, "raman_active": false, "kinetic_energy": "Cu 53%, O 39%"}, {"frequency_cm-1": 261, "symmetry": "Au", "relative_intensity": 7, "raman_active": false, "kinetic_energy": "Cu 49%, O 45%"}, {"frequency_cm-1": 269, "symmetry": "Au", "relative_intensity": 4, "raman_active": false, "kinetic_energy": "O 60%, Cu 33%"}, {"frequency_cm-1": 285, "symmetry": "Ag", "relative_intensity": null, "raman_active": true, "kinetic_energy": "O 55%, Cu 35%"}, {"frequency_cm-1": 290, "symmetry": "Ag", "relative_intensity": null, "raman_active": true, "kinetic_energy": "Cu 52%, O 44%"}, {"frequency_cm-1": 291, "symmetry": "Au", "relative_intensity": 5, "raman_active": false, "kinetic_energy": "Cu 50%, O 44%"}, {"frequency_cm-1": 414, "symmetry": "Ag", "relative_intensity": null, "raman_active": true, "kinetic_energy": "O 91%", "motion": "bends PO₄ groups"}, {"frequency_cm-1": 424, "symmetry": "Au", "relative_intensity": 0, "raman_active": false, "kinetic_energy": "O 84%", "motion": "bends PO₄ groups"}, {"frequency_cm-1": 428, "symmetry": "Ag", "relative_intensity": null, "raman_active": true, "kinetic_energy": "O 75%, Cu 18%", "motion": "stretches Cu–O"}, {"frequency_cm-1": 443, "symmetry": "Au", "relative_intensity": 21, "raman_active": false, "kinetic_energy": "O 63%, Cu 25%", "motion": "stretches Cu–O"}, {"frequency_cm-1": 448, "symmetry": "Ag", "relative_intensity": null, "raman_active": true, "kinetic_energy": "O 77%", "motion": "stretches Cu–O"}, {"frequency_cm-1": 468, "symmetry": "Au", "relative_intensity": 7, "raman_active": false, "kinetic_energy": "O 85%", "motion": "bends PO₄ groups"}, {"frequency_cm-1": 472, "symmetry": "Ag", "relative_intensity": null, "raman_active": true, "kinetic_energy": "O 93%", "motion": "stretches Cu–O"}, {"frequency_cm-1": 487, "symmetry": "Ag", "relative_intensity": null, "raman_active": true, "kinetic_energy": "O 88%", "motion": "stretches Cu–O"}, {"frequency_cm-1": 492, "symmetry": "Au", "relative_intensity": 37, "raman_active": false, "kinetic_energy": "O 79%, Cu 19%", "motion": "stretches Cu–O"}, {"frequency_cm-1": 501, "symmetry": "Au", "relative_intensity": 14, "raman_active": false, "kinetic_energy": "O 84%", "motion": "stretches Cu–O"}, {"frequency_cm-1": 548, "symmetry": "Au", "relative_intensity": 21, "raman_active": false, "kinetic_energy": "O 86%", "motion": "stretches Cu–O"}, {"frequency_cm-1": 558, "symmetry": "Ag", "relative_intensity": null, "raman_active": true, "kinetic_energy": "O 81%, P 18%", "motion": "bends PO₄ groups"}, {"frequency_cm-1": 558, "symmetry": "Au", "relative_intensity": 4, "raman_active": false, "kinetic_energy": "O 80%, P 17%", "motion": "bends PO₄ groups"}, {"frequency_cm-1": 572, "symmetry": "Ag", "relative_intensity": null, "raman_active": true, "kinetic_energy": "O 78%, P 17%", "motion": "bends PO₄ groups"}, {"frequency_cm-1": 587, "symmetry": "Ag", "relative_intensity": null, "raman_active": true, "kinetic_energy": "O 88%", "motion": "bends PO₄ groups"}, {"frequency_cm-1": 593, "symmetry": "Au", "relative_intensity": 8, "raman_active": false, "kinetic_energy": "O 79%", "motion": "bends PO₄ groups"}, {"frequency_cm-1": 626, "symmetry": "Au", "relative_intensity": 20, "raman_active": false, "kinetic_energy": "O 77%, P 21%", "motion": "bends PO₄ groups"}, {"frequency_cm-1": 635, "symmetry": "Ag", "relative_intensity": null, "raman_active": true, "kinetic_energy": "O 78%, P 18%", "motion": "bends PO₄ groups"}, {"frequency_cm-1": 879, "symmetry": "Au", "relative_intensity": 59, "raman_active": false, "kinetic_energy": "O 71%, P 28%", "motion": "stretches P–O antisymmetrically"}, {"frequency_cm-1": 909, "symmetry": "Ag", "relative_intensity": null, "raman_active": true, "kinetic_energy": "O 72%, P 28%", "motion": "stretches P–O"}, {"frequency_cm-1": 940, "symmetry": "Au", "relative_intensity": 55, "raman_active": false, "kinetic_energy": "O 81%, P 18%", "motion": "stretches P–O"}, {"frequency_cm-1": 975, "symmetry": "Ag", "relative_intensity": null, "raman_active": true, "kinetic_energy": "O 84%, P 16%", "motion": "stretches P–O"}, {"frequency_cm-1": 1008, "symmetry": "Au", "relative_intensity": 73, "raman_active": false, "kinetic_energy": "O 64%, P 36%", "motion": "stretches P–O antisymmetrically"}, {"frequency_cm-1": 1013, "symmetry": "Ag", "relative_intensity": null, "raman_active": true, "kinetic_energy": "O 63%, P 37%", "motion": "stretches P–O antisymmetrically"}, {"frequency_cm-1": 1124, "symmetry": "Au", "relative_intensity": 100, "raman_active": false, "kinetic_energy": "O 63%, P 37%", "motion": "stretches P–O antisymmetrically"}, {"frequency_cm-1": 1131, "symmetry": "Ag", "relative_intensity": null, "raman_active": true, "kinetic_energy": "O 62%, P 38%", "motion": "stretches P–O antisymmetrically"}]}, "structure": {"cell": {"a": 5.244, "b": 5.263, "c": 7.627, "alpha": 82.74, "beta": 89.67, "gamma": 68.25}, "sites": [["Cu", "1a", 0, 0, 0], ["Cu", "2i", 0.1181, 0.7497, 0.638], ["Cu", "2i", 0.2846, 0.3824, 0.0544], ["P", "2i", 0.4505, 0.844, 0.2893], ["O", "2i", 0.0474, 0.6829, 0.8847], ["O", "2i", 0.189, 0.8993, 0.3988], ["O", "2i", 0.3034, 0.3766, 0.6111], ["O", "2i", 0.378, 0.7523, 0.1129], ["O", "2i", 0.4927, 0.8902, 0.7601]], "relaxed_in": "r²SCAN", "starting_structure": "a measured one from the Crystallography Open Database"}, "ground_state": {"method": "r²SCAN", "program": "dft", "energy_above_hull_meV_per_atom": 6, "magnetic_order": "antiferromagnetic"}, "notes_on_the_results": {"notes": ["The Born charges, as means over directions and each element's atoms, are 1.96 for Cu, 3.71 for P and −1.72 for O. A line's dipole needn't follow from the mean Born charges, since their principal values run from 0.64 to 2.72 for Cu and from −3.12 to −0.82 for O.", "The remaining notes are on the crystal's structure and ground state.", "Without a U, the gap in r²SCAN of a compound with moments on an open d shell can be several times too narrow."]}, "run_times": {"this_property": ["r²SCAN finite-difference Γ-point phonons with their ground state (34 atoms, 60 k-points, spin-polarised): 1.7 h on 16 vCPUs (AMD EPYC).", "r²SCAN single point with Berry-phase polarisation, 52 runs (34 atoms, 147 k-points, spin-polarised): 6.6 to 23 min each on 16 vCPUs (AMD EPYC), summing to 10 h.", "HSE06 single point (34 atoms, 24 k-points, spin-polarised): 82 s on 16 vCPUs (AMD EPYC).", "HSE06 DFPT permittivity and Born charges with their ground state (34 atoms, 24 k-points, spin-polarised): 51 min on 32 vCPUs (AMD EPYC).", "Together these used 216 vCPU-hours."]}}